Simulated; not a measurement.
{"step": "Ti(N(CH3)2)4* → Ti(CH3NCH2)(N(CH3)2)3* + H*", "covered_by": "H*, 24 in the cell, or 13.2 a nm²", "face": "C54-TiSi₂(111)", "about": "Part of a network of reactions for the thermal atomic layer deposition of TiSi2 on itself. The slab was cut from the crystal at rev-vdW-DF2's lattice (a = 4.805, b = 8.267, c = 8.541 Å), and is 6.9 Å thick, with its lowest 42% of atoms held and Si outermost. In rev-vdW-DF2 it had the lowest surface energy of 26 endings of 9 low-index faces that aren't polar, each in its smallest cell, at chemical potentials midway between those of the film's equilibria with its two neighbouring solids. In rev-vdW-DF2's tests of this slab with Cl, CO and an adatom, a finer k-mesh than the energies' moved an energy of adsorption by up to 0.01 eV (1.1%), a wider cell (where the site was the same) by 0.006 eV (0.5%), and more held layers by 0.04 eV (3.5%), where the percentages are of those energies' mean size. The film is taken to be this form of the crystal, though it may grow in another, or be amorphous.", "method": "Plane-wave PAW DFT in our DFT code. rev-vdW-DF2 made the structures and vibrations, from starts that learned potentials proposed, and r²SCAN+rVV10, optB88-vdW and RPBE are single points on those structures. optB88-vdW is close kin to rev-vdW-DF2, so their agreement shows little. RPBE has no dispersion, so it binds large fragments too weakly, to the slab and to each other. A star marks what is adsorbed. Energies are electronic, with no zero-point energy unless they say so. PET-MAD ran with D3 dispersion. The slab is Ti32Si64, with its lowest 40 atoms held, in a cell of 1.82 nm² by 27.5 Å, with a dipole correction. Its k-mesh is 2×2 shifted for structures and 2×2 shifted for energies, which are extrapolated from a Gaussian smearing of 0.2 eV. Each energy had a search for lower electronic states. rev-vdW-DF2's also tested for a magnet, and the other methods have spin only where it found one. In a bond or a structure the slab's atoms are marked (s) and the layer's (l), and z is from the slab's highest atom under the layer alone. Atoms count as bonded within 1.22 times the sum of their covalent radii plus 0.1 Å, and hollows of different stacking aren't told apart. Wavenumbers are with the slab held still, so by the reduced mass the stretch of a bond to one of its atoms is too low, by up to about half where that atom is much the lighter. The layer is held still too, so the stretch of a heavy atom's bond to one of its light atoms can be several times too low. The layer's copies are spectators, and whatever the equation names is added to them. Every structure has that same count, which stay whole on the slab but are arranged anew, and its energy is taken against the layer alone, as its own search arranged it, which needn't be the lowest way. What is added can squeeze the spectators into the rest of a small cell, which can cost more than on a wide face at this coverage. Only a metal atom that is added, bare or in a complex, may bond to spectators, and not if one of its ligands is their like. Any other bond to one counts as another species, and so as another step. Whether such a layer would form, or last at a process's temperature, isn't tested here. Each reactant and product is at its lowest found, in a cell of its own with the whole layer. But Ti(N(CH3)2)4* was sought by landing the free molecule, so a lower form may lie behind a barrier. A path may pass through such a form, and the values still count from the given one.", "the_layer_alone_in_rev-vdW-DF2": {"copies_by_their_bonds": {"H to 1 Si and 1 Ti": 18, "H to 1 Si": 5, "H to 1 Si and 2 Ti": 1}, "it_rebuilds_the_face": "It moves atoms of the slab by up to about 1.4 Å."}, "search": "The learned potential PET-MAD began 18 scans and 40 guesses with the bonds half made, tried tops in 80 further arrangements of the spectators, and refined the lowest. A further search put DFT's top on the clean face among the spectators. DFT tried only the lowest few paths, and a lower one may exist. Moves between sites, of the spectators too, are taken to be faster than the step.", "known_errors": ["Against 15 barriers of small molecules on Ru, Rh, Ir and NiAl, derived from measurements (three are those of functionals that match molecular beams, one of them RPBE), the mean absolute error was 0.41 eV (46% of the mean size) in rev-vdW-DF2, 0.50 (55%) in r²SCAN+rVV10, 0.35 (39%) in optB88-vdW and 0.16 (18%) in RPBE. On average rev-vdW-DF2 put the 7 from the gas 0.56 eV (77%) too low, the 5 splittings on the surface 0.29 eV (31%) too low and the 3 recombinations 0.28 eV (22%) too high. In rev-vdW-DF2, 29 differences between them of over 0.2 eV (0.87 on average) were 58% off, and 86% had the right sign. So rev-vdW-DF2 missed our pass mark (0.2 eV and 25%, with differences under 50% off and 85% right in sign). RPBE met it. Trends between faces are barely tested. No measured case had a halogen, a precursor or a large ligand, or was on Mo or a silicide.", "In all 26 whole reactions that were checked against tabulated enthalpies (of metal halides, carbonyls and RuO₄), all four methods put the way from the gaseous precursor to the film too far uphill, by a mean 1.6 to 1.9 eV a molecule (47% to 57% of the mean size). Their spread doesn't show this error, and how it's shared among the steps is unknown.", "That check is of clean faces. Among spectators only two values were checked, water's binding among O on Ru and CO's barrier to burning among O on Rh (with 0.44 of a layer, against the measured 0.5), and the mean absolute error was 0.18 eV (20% of the mean size) in rev-vdW-DF2, 0.33 (37%) in r²SCAN+rVV10, 0.18 (21%) in optB88-vdW and 0.27 (30%) in RPBE. These are too few for a pass.", "A lower arrangement may exist. A fragment that is no step's reactant has seldom had such a start.", "Of 161 random states and tops on covered faces, a search twice as long from another seed found one lower by over 0.1 eV for 29 (18%), by 1.12 eV at most, and only a higher one for 25. It found one for 1 of the 2 that had none.", "In 14 random cases with no spin in the narrower cells, VASP's r²SCAN+rVV10 gave the saddles' heights over their two ends within 0.008 eV of this program's on average (1.0% of their mean size), and 0.04 eV at worst."], "outcome": "The top is a saddle that was converged on DFT's forces, with a negative curvature along its mode. DFT relaxations from its two sides gave the structures before and after it. Those could stop at 0.05 eV/Å, so either may be a shelf and no true minimum.", "top_above_the_reactants_eV": {"covered": {"rev-vdW-DF2": 1.18}, "clean": {"rev-vdW-DF2": 1.24, "r²SCAN+rVV10": 1.32, "optB88-vdW": 1.25, "RPBE": 1.37}}, "top_above_the_free_molecule_eV": {"covered": {"r²SCAN+rVV10": -0.58, "optB88-vdW": -0.32, "RPBE": 2.49, "signs": "differ, but only by RPBE's"}, "clean": {"rev-vdW-DF2": -0.62, "r²SCAN+rVV10": -0.71, "optB88-vdW": -0.73, "RPBE": 1.74}}, "rise_of_the_top_from_the_clean_face_eV": {"r²SCAN+rVV10": 0.13, "optB88-vdW": 0.41, "RPBE": 0.74, "signs": "agree"}, "rates": {"about": "By transition-state theory, at kT/h over the highest in free energy of the top and the two sides, with no tunnelling, diffusion or count of equivalent paths. Where two fragments meet, a constant is per site, and is to be multiplied by both coverages. The adsorbate's atoms vibrate harmonically on a rigid slab, with imaginary modes and those under 50 cm⁻¹ raised to that, which understates the entropy of what is loosely bound. They leave out the layer's own vibrations and the entropy of its arrangements. The products apart have no energy here, so no rise to them is counted.", "°C": [200, 300, 400], "forward": {"rev-vdW-DF2_zero_point_change_to_the_top_eV": -0.1, "rev-vdW-DF2_prefactor_over_the_top_at_300_°C_per_s": "1.8e+10", "log10_rate_constant_per_s": {"rev-vdW-DF2": [-1.2, 0.8, 2.2], "r²SCAN+rVV10": [-0.5, 1.4, 2.7], "optB88-vdW": [-4.8, -2.2, -0.4], "RPBE": [-12.2, -8.3, -5.6], "range": [11.7, 9.7, 8.3], "range_without_RPBE": [4.3, 3.6, 3.1]}}, "from_the_gas": {"about": "Of an ideal gas that is trapped at every collision, and then either leaves or takes this step, on 15 sites a nm². It assumes a free way to where the path begins, which may be a ready hole in the layer, so the real chance may be orders of magnitude lower.", "collisions_per_site_and_s_at_10_Pa": [5400.0, 4900.0, 4500.0], "log10_chance_per_collision_if_the_way_in_is_free": {"rev-vdW-DF2": [-6.0, -6.7, -7.2], "r²SCAN+rVV10": [-4.4, -5.4, -6.1], "optB88-vdW": [-7.2, -7.7, -8.1], "RPBE": [-37.1, -32.4, -29.1], "range": [32.7, 27.0, 23.0], "range_without_RPBE": [2.8, 2.3, 2.0]}}}, "in_rev-vdW-DF2": {"apart": {"Ti(N(CH3)2)4*": "N to 1 Si", "H*": "H to 1 Si"}, "along_the_path": {"before": {"eV_against_the_top_on_the_structures_mesh": -1.27, "bonded": "Ti to 1 Si and 1 Ti; N to 1 Si (×2)"}, "top": {"eV_against_the_top_on_the_structures_mesh": 0.0, "parting_C25–H28_Å": 1.78, "bonded": "Ti to 2 Si and 1 Ti; N to 1 Si (×2); H to 1 Si"}, "after": {"eV_against_the_top_on_the_structures_mesh": -0.13, "parting_C25–H28_Å": 2.67, "bonded": "Ti to 2 Si and 1 Ti; N to 1 Si (×2); H to 1 Si"}}, "at_the_top": {"bonds_to_the_slab_Å": {"Ti1–Si(s)": [2.81, 3.03], "Ti1–Ti(s)": [2.96], "N6–Si(s)": [1.89], "H28–Si(s)": [1.65], "N33–Si(s)": [1.9]}, "own_bonds_Å": {"Ti1–N6": 2.28, "C2–N6": 1.48, "N6–C7": 1.48, "Ti1–N15": 1.91, "C11–N15": 1.45, "N15–C16": 1.45, "Ti1–N24": 2.11, "C20–N24": 1.47, "N24–C25": 1.32, "Ti1–N33": 2.26, "C29–N33": 1.48, "N33–C34": 1.48}, "bader_charge_e": -0.84, "bader_charges_e": {"Ti1": 1.63, "C2": 0.29, "N6": -1.36, "C7": 0.31, "C11": 0.33, "N15": -1.09, "C16": 0.33, "C20": 0.32, "N24": -1.18, "C25": 0.52, "C29": 0.29, "N33": -1.36, "C34": 0.3}, "work_function_eV": {"the_layer_alone": 4.62, "with_it": 3.42}, "wavenumbers_cm-1": "569i 62 69 75 86 108 113 119 144 147 162 175 195 201 209 218 231 234 243 249 251 263 269 284 288 298 315 324 328 330 342 362 373 430 438 473 488 520 557 616 806 879 888 928 935 1010 1018 1035 1038 1051 1066 1067 1072 1084 1094 1098 1101 1125 1126 1134 1196 1202 1211 1227 1246 1377 1380 1381 1384 1388 1401 1405 1410 1414 1419 1422 1425 1432 1435 1436 1437 1439 1449 1449 1451 1459 1462 1497 2850 2858 2892 2898 2899 2900 2905 2911 2917 2945 2948 2953 2960 2979 2985 2996 3015 3026 3027 3030 3036 3047 3053", "to_the_nearest_spectators_Å": ["H32–H(l) 2.08", "H37–H(l) 2.10", "H14–H(l) 2.17"], "structure_Å": "Ti1 0.00 0.00 1.60; C2 -3.22 0.54 2.19; H3 -3.00 1.55 1.82; H4 -4.24 0.26 1.87; H5 -3.21 0.55 3.30; N6 -2.24 -0.44 1.69; C7 -2.60 -1.76 2.23; H8 -2.37 -1.81 3.31; H9 -3.68 -1.95 2.09; H10 -2.05 -2.56 1.72; C11 0.37 -2.95 2.38; H12 -0.30 -3.51 3.05; H13 1.39 -3.37 2.51; H14 0.06 -3.13 1.35; N15 0.36 -1.53 2.69; C16 0.67 -1.31 4.09; H17 1.55 -1.91 4.40; H18 -0.17 -1.60 4.75; H19 0.91 -0.25 4.29; C20 -0.89 1.65 4.05; H21 -1.22 0.63 4.29; H22 -0.01 1.88 4.68; H23 -1.69 2.35 4.32; N24 -0.54 1.76 2.63; C25 -0.67 2.97 2.11; H26 -0.84 3.84 2.77; H27 -0.23 3.18 1.14; H28 -2.19 3.41 1.30; C29 3.08 -0.54 2.04; H30 2.98 -0.81 3.10; H31 2.83 -1.42 1.43; H32 4.13 -0.27 1.85; N33 2.18 0.59 1.71; C34 2.59 1.76 2.52; H35 3.65 2.00 2.34; H36 2.45 1.53 3.59; H37 1.99 2.64 2.26; Ti(s) 0.11 0.04 -1.36; Si(s) -2.12 -0.39 -0.20; Si(s) 2.29 0.93 -0.15; Si(s) -2.57 4.08 -0.17; H(l) 5.02 0.28 0.06; H(l) 2.48 4.38 1.20; H(l) -0.69 -4.78 0.16"}}, "notes": ["In RPBE the reactant lies above the free molecule at this structure, so barriers and rates from that state mean little there."], "doubts": ["The barrier to getting through the layer from the gas has no estimate here, and may be what limits this step."], "notes_on_the_results": {"doubts": ["Ti(N(CH3)2)4*, with the layer, moves an atom of the slab by about 1.89 Å, so it doesn't simply lie on the face as that was cut.", "H*, with the layer, moves an atom of the slab by about 1.39 Å, so it doesn't simply lie on the face as that was cut.", "The top, with the layer, moves an atom of the slab by about 1.54 Å, so it doesn't simply lie on the face as that was cut.", "The top is taken against the reactant's rearranged layer too."]}, "run_times": ["a search for a fragment's layers with the learned potential PET-MAD (139 atoms): 2,913 s on 16 vCPUs (AMD EPYC).", "anneals by molecular dynamics, and relaxations with a learned potential, and not DFT (120 atoms): 164 s on one shared H100.", "relaxations with a learned potential, and not DFT (120 atoms): 1 s on one shared H100.", "rev-vdW-DF2 relaxation of a slab in our DFT code, 5 runs (120 atoms): 75 to 128 s each on 16 vCPUs (AMD EPYC, Intel Xeon).", "rev-vdW-DF2 single point on a slab in our DFT code, with a search for lower electronic states, 6 runs (120 to 157 atoms): 47 to 334 s each on 16 vCPUs (AMD EPYC, Intel Xeon).", "a search for a fragment's poses with the learned potential PET-MAD (133 atoms): 2,240 s on 16 vCPUs (AMD EPYC).", "a search for a step's saddles with the learned potential PET-MAD, 3 runs (133 to 157 atoms): 1,534 to 3,252 s each on 16 vCPUs (AMD EPYC).", "a search for a fragment's poses among spectators with the learned potential PET-MAD (157 atoms): 1,279 s on 16 vCPUs (Intel Xeon).", "rev-vdW-DF2 search for a saddle and its ends in our DFT code, with the learned potential PET-MAD choosing the steps, 3 runs (157 atoms): 658 to 875 s each on 16 vCPUs (AMD EPYC).", "r²SCAN+rVV10 single point on a slab in our DFT code, with a search for lower electronic states, 3 runs (120 to 157 atoms): 116 to 163 s each on 16 vCPUs (AMD EPYC, Intel Xeon).", "optB88-vdW single point on a slab in our DFT code, with a search for lower electronic states, 3 runs (120 to 157 atoms): 44 to 81 s each on 16 vCPUs (AMD EPYC, Intel Xeon).", "RPBE single point on a slab in our DFT code, with a search for lower electronic states, 3 runs (120 to 157 atoms): 28 to 114 s each on 16 vCPUs (AMD EPYC, Intel Xeon).", "rev-vdW-DF2 force constants of an adsorbate by finite differences in our DFT code, 7 runs (157 atoms): 704 to 2,822 s each on 16 vCPUs (AMD EPYC, Intel Xeon)."]}